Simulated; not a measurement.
{"formula": "RbNaTl2I4", "space_group": "P2/m", "property": "refractive index and optical absorption", "method": {"name": "r²SCAN with spin–orbit coupling, by independent particles, with the shift that would give HSE06's gap without the coupling, and without excitons, local fields or phonons", "program": "dft", "known_error": "In our tests it missed 15 measured gaps of compounds of Tl, Pb or Bi by 0.4 eV on average, mostly too low, and eight refractive indices were 4% too high."}, "notes": ["Each transition is smeared by 0.1 eV, which limits how well an onset is placed.", "In our tests on five halides of Tl or Pb, HSE06's gap with the coupling was 0.4 to 1.0 eV narrower than the measured one.", "The remaining notes are on the crystal's structure and ground state.", "Without spin–orbit coupling, the gap in r²SCAN+rVV10 of a halide of Tl or Pb is typically about 10% too narrow.", "With spin–orbit coupling a gap in r²SCAN+rVV10 is usually too narrow, so it needn't be nearer the real one than the gap without."], "values": {"refractive_index_at_long_wavelengths": 2.08, "electronic_permittivity": 4.32, "refractive_index_at_589_nm": 2.2, "refractive_index_at_589_nm_by_polarisation": {"along b": 2.19, "at 25° from a": 2.2, "at 44° from c": 2.2}, "birefringence_at_long_wavelengths": 0.013, "birefringence_at_589_nm": 0.014, "abbe_number": 12, "onset_of_direct_absorption_at_1_per_μm_eV": 3.22, "onset_above_band_gap_eV": 0.14, "onset_of_direct_absorption_at_10_per_μm_eV": 3.88, "direct_absorption_at_589_nm_per_μm": 0, "efficiency_of_an_ideal_solar_cell_0.5_μm_thick_by_direct_absorption_percent": 2.7}, "structure": {"cell": {"a": 8.498, "b": 4.867, "c": 8.533, "beta": 109.01}, "sites": [["Rb", "1a", 0, 0, 0], ["Na", "1e", 0.5, 0.5, 0], ["Tl", "1f", 0, 0.5, 0.5], ["Tl", "1g", 0.5, 0, 0.5], ["I", "2m", 0.2696, 0, 0.7631], ["I", "2n", 0.2663, 0.5, 0.2471]], "relaxed_in": "r²SCAN+rVV10", "starting_structure": "a calculated one from the Alexandria database"}, "ground_state": {"method": "r²SCAN+rVV10", "program": "dft", "energy_above_hull_meV_per_atom": 37, "magnetic_order": "none"}, "notes_on_the_results": {"notes": ["Every transition is moved up by 0.30 eV, which without the coupling would make the least direct gap 3.45 eV, as in HSE06. The coupling narrows r²SCAN's least direct gap by 0.37 eV, to 2.78 eV, which the shift makes 3.08 eV. It narrows r²SCAN's band gap by 0.37 eV, and the same change turns the 3.45 eV in HSE06 into 3.08 eV.", "The polarisations' onsets lie close together: their spread, from where one reaches 1 per μm to where all do, is 0.06 eV.", "Up to 10 eV, the mean ε₂, smoothed by 0.1 eV, has peaks of 5.6 at 4.2 eV and 6.7 at 5.5 eV.", "Sunlight (AM1.5G) offers 1.5 mA/cm² above the band gap of 3.08 eV, of which a film 500 nm thick on a mirror, with no reflection at its front, absorbs 1.1. With only the radiative loss of a perfect absorber with that gap, a film's efficiency would be 2.7%.", "Without the coupling, by the same functional and shift, absorption would reach 1 per μm at 3.82 eV, which is 0.37 eV above its band gap of 3.45 eV; the spread between polarisations would be 0.45 eV; the index at 589 nm would be 2.14; the Abbe number would be 15.1; a film's efficiency would be 0.6%."]}, "run_times": {"this_property": ["r²SCAN single point, 2 runs (8 atoms): 14 s (32 k-points) and 33 s (120 k-points) on 4 vCPUs (Intel Xeon).", "r²SCAN single point with band energies, 3 runs (8 atoms, 32 k-points): from 10 s (bands at 10 k-points) to 33 s (bands at 69 k-points) on 4 vCPUs (Intel Xeon), summing to 62 s.", "HSE06 single point with band energies (8 atoms, 16 k-points, bands at 1 k-point): 13 s on 16 vCPUs (Intel Xeon).", "r²SCAN+SOC single point with band energies (8 atoms, 32 k-points, with a search for the band edges over many further k-points): 12 s on 16 vCPUs (Intel Xeon).", "r²SCAN+SOC single point with independent-particle optics (8 atoms, 45 k-points, 1,215-point k-mesh for the optics, 224 bands): 12 min on 16 vCPUs (Intel Xeon).", "r²SCAN single point with independent-particle optics (8 atoms, 45 k-points, 1,215-point k-mesh for the optics, 112 bands): 96 s on 16 vCPUs (Intel Xeon).", "r²SCAN single point with independent-particle optics (8 atoms, 54 k-points, 112 bands, k·p interpolation between the k-points): 74 s on 4 vCPUs (Intel Xeon).", "Together these used 3.8 vCPU-hours."]}}